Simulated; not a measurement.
{"fragment": "CH3CO", "formula": "C2H3O", "face": "CsCl-type RuSi(110)", "about": "Part of a network of reactions for the thermal atomic layer deposition of RuSi on itself. The slab was cut from the crystal at rev-vdW-DF2's lattice (a = 2.931 Å), and is 6.3 Å thick, with its lowest 50% of atoms held and Ru and Si outermost. In rev-vdW-DF2 it had the lowest surface energy of 8 endings of 5 low-index faces that aren't polar, each in its smallest cell, at chemical potentials midway between those of the film's equilibria with its two neighbouring solids. In rev-vdW-DF2's tests of this slab with Cl, CO and an adatom, a finer k-mesh than the energies' moved an energy of adsorption by up to 0.03 eV (1.5%), a wider cell (where the site was the same) by 0.02 eV (1.1%), and more held layers by 0.04 eV (2.2%), where the percentages are of those energies' mean size. The film is taken to be this form of the crystal, though it may grow in another, or be amorphous.", "method": "Plane-wave PAW DFT. rev-vdW-DF2 made the structures and vibrations, from starts that learned potentials proposed, and r²SCAN+rVV10, optB88-vdW and RPBE are single points on those structures. optB88-vdW is close kin to rev-vdW-DF2, so their agreement shows little, and RPBE has no dispersion, so it binds large fragments too weakly. A star marks what is adsorbed. Each fragment is alone in its cell on a clean face, where a film that grows is crowded and rough. Energies are electronic, with no zero-point energy unless they say so. The slab is Ru32Si32, with its lowest 32 atoms held, in a cell of 0.97 nm² by 22.5 Å, with a dipole correction. Its k-mesh is 2×2 shifted for structures and 3×3 for energies, which are extrapolated from a Gaussian smearing of 0.2 eV. Each energy had a search for lower electronic states. rev-vdW-DF2's also tested for a magnet, and the other methods have spin only where it found one. Free molecules and solids were relaxed in rev-vdW-DF2 too, in cells and meshes of their own, and each method has one cutoff for them and the slab. Atoms count as bonded within 1.22 times the sum of their covalent radii plus 0.1 Å, and hollows of different stacking aren't told apart. Wavenumbers are with the slab held still, so by the reduced mass the stretch of a bond to one of its atoms is too low, by up to about half where that atom is much the lighter.", "search": "The learned potential PET-MAD relaxed 112 starts, which were made by docking it at random sites. It then tried 64 changes to the lowest. Another learned potential relaxed 144 more starts. DFT relaxed 5 of the proposed structures.", "known_errors": ["Against 9 binding energies of H, O and small molecules on Ru, Rh and Ir, derived from measurements, the mean absolute error was 0.33 eV (29% of the mean size) in rev-vdW-DF2, 0.49 (43%) in r²SCAN+rVV10, 0.33 (29%) in optB88-vdW and 0.29 (25%) in RPBE. In rev-vdW-DF2, all of them were too strong. RPBE's error is mostly that of NH₃ and two alkanes, which it binds too weakly or not at all. In rev-vdW-DF2, 7 differences between them of over 0.2 eV (0.61 on average) were 25% off, and 100% had the right sign. So rev-vdW-DF2 missed our pass mark (0.2 eV and 25%, with differences under 50% off and 85% right in sign). Trends between faces are barely tested. No measured case had a halogen, a precursor or a large ligand, or was on Mo or a compound.", "A random 75 early fragments were searched again, about three times as hard and from another seed. In rev-vdW-DF2 that found a state over 0.1 eV lower (3% of a mean formation energy) in 6 of them, by at most 0.8 eV. The larger ones among them had had about 50 to 65 starts on PET-MAD, where later ones have 112."], "first_starts_that_became_something_else_on_PET-MAD": {"CH2CO* + H*": 4}, "formation_energy_eV": {"reaction": "2 CH4(g) + H2O(g) → CH3CO* + 3.5 H2(g)", "rev-vdW-DF2": 1.87, "r²SCAN+rVV10": 2.16, "optB88-vdW": 1.82, "RPBE": 2.76, "range": "0.94 eV, 44% of their mean size (0.34 eV without RPBE)", "signs": "agree"}, "in_rev-vdW-DF2": {"bonded": "C to 1 Ru; O to 1 Ru", "bonds_to_the_slab_Å": {"C5–Ru(s)": [2.05], "O6–Ru(s)": [2.23]}, "own_bonds_Å": {"C1–H2": 1.1, "C1–H3": 1.1, "C1–H4": 1.1, "C1–C5": 1.5, "C5–O6": 1.26}, "bader_charge_e": -0.31, "bader_charges_e": {"C1": 0.01, "H2": 0.03, "H3": 0.04, "H4": 0.04, "C5": 0.65, "O6": -1.08}, "work_function_eV": {"clean": 5.14, "with_it": 4.75}, "d_band_centre_of_the_bonded_atoms_when_clean_eV": -1.33, "largest_move_of_a_slab_atom_Å": 0.17, "wavenumbers_cm-1": "51 82 141 153 256 339 439 584 915 956 1075 1314 1384 1400 1442 2937 3009 3029", "poses_and_their_eV_above_it_on_the_structures_mesh": [["C to 1 Ru; O to 1 Ru", 0.0], ["C to 1 Ru; O to 1 Si", 0.07], ["C to 2 Ru; O to 1 Si", 0.36], ["C to 1 Ru and 1 Si; O to 1 Ru and 1 Si", 0.81]], "structure_Å": "C1 0.00 0.00 3.14; H2 -0.35 -0.54 4.03; H3 -0.37 1.04 3.14; H4 1.10 0.06 3.12; C5 -0.48 -0.69 1.89; O6 -1.20 -1.71 2.01; Ru(s) -0.02 -0.05 -0.01; Ru(s) -1.65 -2.37 -0.06"}, "run_times": ["a search for a fragment's poses with the learned potential PET-MAD (70 atoms): 447 s on 16 vCPUs (AMD EPYC).", "relaxations with a learned potential, and not DFT (70 atoms): 16 s on one shared H100.", "rev-vdW-DF2 relaxation of a slab, 6 runs (64 to 70 atoms): 22 to 128 s each on 16 vCPUs (AMD EPYC, Intel Xeon).", "rev-vdW-DF2 single point on a slab, with a search for lower electronic states, 4 runs (64 to 70 atoms): 13 to 479 s each on 16 vCPUs (AMD EPYC, Intel Xeon).", "r²SCAN+rVV10 single point on a slab, with a search for lower electronic states, 2 runs (64 to 70 atoms): 57 to 101 s each on 16 vCPUs (AMD EPYC).", "optB88-vdW single point on a slab, with a search for lower electronic states, 2 runs (64 to 70 atoms): 25 to 44 s each on 16 vCPUs (AMD EPYC).", "RPBE single point on a slab, with a search for lower electronic states, 2 runs (64 to 70 atoms): 15 to 22 s each on 16 vCPUs (AMD EPYC).", "rev-vdW-DF2 force constants of an adsorbate by finite differences in the DFT code (70 atoms): 339 s on 16 vCPUs (AMD EPYC)."]}